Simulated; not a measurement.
{"series": "A free film of a compound in the phase polar orthorhombic (Pca2₁) with (101) faces, 4 layers of cations thick, at its crystal's own lattice, bare", "what_changes": "the compound", "about": "These values are gathered from the members' own records, and the series may have further members that aren't given here. A pair of members is compared in the methods that have both. The methods disagree on it if two put it in opposite orders, each by more than any stated margin, and it's otherwise too close to tell if one is within that margin. Signs are counted likewise. A percentage is null where the mean size is within the margin. Agreement between methods doesn't show that they're right.", "quantities": [{"quantity": "the film's energy over the compound's usual crystal, in meV per cation", "methods_and_checks": ["Single points, in VASP unless another code is named, on r²SCAN+rVV10 structures that the learned potential PET-MAD searched, at 0 K with static nuclei. One-shot HSE06 is HSE06's energy and levels on r²SCAN+rVV10's orbitals, without self-consistency. r²SCAN+rVV10's bare surface energies, as means over Wulff shapes, against 17 measured on oxides, nearly all by calorimetry on powders: 28% off on average (our mark is 25%), and 7 are too large in size; the changes between them are 79% off (mark 50%), and 37 of 49 go the right way. This missed our marks. The measurements disagree too: monoclinic ZrO2 has 3.45 J/m² by its heat of solution (Radha et al., 2009), and 1.93 by that of adsorbing water (Drazin and Castro, 2015). r²SCAN+rVV10's shifts of the outer atoms, against 18 from diffraction on TiO2, Al2O3, MgO and ZnO: 64% off on average (our mark is 40%), and 12 are too large in size; 16 of 18 have the right sign. This missed our marks. A search with twice the effort, from another seed, found a lower form, by over 0.02 J/m², in 0 of 40 bare films that keep their phase. The largest gain was 0.00 J/m², or 0% of their mean surface energy. The records give the forms so found, but a film with no such start may have missed as much."], "members": [{"member": "HfO2", "note": "A film that we count as having left this phase is 0.19 J/m² lower in r²SCAN+rVV10. Its faces have over 11 μC/cm² of uncancelled charge. Any faces with which it leaves its phase are passed over, so its faces needn't be those that it has at other thicknesses.", "r²SCAN+rVV10": 1291.1, "r²SCAN": 1167.0, "PBEsol": 1086.7, "LDA": 1195.3, "one-shot HSE06": 1089.8, "HSE06": 1086.3}, {"member": "ZrO2", "note": "A film that we count as having left this phase is 0.19 J/m² lower in r²SCAN+rVV10. Its faces have over 11 μC/cm² of uncancelled charge. Any faces with which it leaves its phase are passed over, so its faces needn't be those that it has at other thicknesses.", "r²SCAN+rVV10": 1174.0, "r²SCAN": 1057.5, "PBEsol": 989.1, "LDA": 1099.5, "one-shot HSE06": 999.9, "HSE06": 998.7}, {"member": "Hf0.5Zr0.5O2", "note": "A film that we count as having left this phase is 0.17 J/m² lower in r²SCAN+rVV10. Its faces have over 11 μC/cm² of uncancelled charge. Any faces with which it leaves its phase are passed over, so its faces needn't be those that it has at other thicknesses.", "r²SCAN+rVV10": 1229.3, "r²SCAN": 1108.7, "PBEsol": 1035.0, "LDA": 1143.9, "one-shot HSE06": 1040.3, "HSE06": 1037.2}], "agreement": {"margin": 3.0, "all methods": {"on_each_member's_sign": {"agree": 3, "disagree": 0}, "on_each_pair's_order": {"agree": 3, "disagree": 0}}, "r²SCAN against r²SCAN+rVV10": {"on_each_member's_sign": {"agree": 3, "disagree": 0}, "on_each_pair's_order": {"agree": 3, "disagree": 0}, "mean_difference": -120.0, "mean_absolute_difference_as_percent_of_the_mean_size": 9.8, "mean_absolute_difference_in_changes_between_members_as_percent_of_their_mean_size": 6.5}, "PBEsol against r²SCAN+rVV10": {"on_each_member's_sign": {"agree": 3, "disagree": 0}, "on_each_pair's_order": {"agree": 3, "disagree": 0}, "mean_difference": -195.0, "mean_absolute_difference_as_percent_of_the_mean_size": 15.8, "mean_absolute_difference_in_changes_between_members_as_percent_of_their_mean_size": 16.7}, "LDA against r²SCAN+rVV10": {"on_each_member's_sign": {"agree": 3, "disagree": 0}, "on_each_pair's_order": {"agree": 3, "disagree": 0}, "mean_difference": -85.2, "mean_absolute_difference_as_percent_of_the_mean_size": 6.9, "mean_absolute_difference_in_changes_between_members_as_percent_of_their_mean_size": 18.2}, "one-shot HSE06 against r²SCAN+rVV10": {"on_each_member's_sign": {"agree": 3, "disagree": 0}, "on_each_pair's_order": {"agree": 3, "disagree": 0}, "mean_difference": -188.0, "mean_absolute_difference_as_percent_of_the_mean_size": 15.3, "mean_absolute_difference_in_changes_between_members_as_percent_of_their_mean_size": 23.2}, "HSE06 against r²SCAN+rVV10": {"on_each_member's_sign": {"agree": 3, "disagree": 0}, "on_each_pair's_order": {"agree": 3, "disagree": 0}, "mean_difference": -191.0, "mean_absolute_difference_as_percent_of_the_mean_size": 15.5, "mean_absolute_difference_in_changes_between_members_as_percent_of_their_mean_size": 25.2}}}, {"quantity": "the film's gap, in eV", "methods_and_checks": ["Single points, in VASP unless another code is named, on r²SCAN+rVV10 structures that the learned potential PET-MAD searched, at 0 K with static nuclei. One-shot HSE06 is HSE06's energy and levels on r²SCAN+rVV10's orbitals, without self-consistency. The crystals' ionisation energies in HSE06, one-shot or self-consistent, against 9 from photoemission on oxides and GaN: 7% off on average (our mark is 10%), and 3 are too large in size; the changes between them are 71% off (mark 50%), and 24 of 27 go the right way. This missed our marks. A search with twice the effort, from another seed, found a lower form, by over 0.02 J/m², in 0 of 40 bare films that keep their phase. The largest gain was 0.00 J/m², or 0% of their mean surface energy. The records give the forms so found, but a film with no such start may have missed as much. One-shot gaps are wider than self-consistent ones by 10% in TiO2, 32% in CeO2, and within 5% of them in our other compounds that had both."], "members": [{"member": "HfO2", "note": "A film that we count as having left this phase is 0.19 J/m² lower in r²SCAN+rVV10. Its faces have over 11 μC/cm² of uncancelled charge. Any faces with which it leaves its phase are passed over, so its faces needn't be those that it has at other thicknesses.", "r²SCAN+rVV10": 3.31, "one-shot HSE06": 4.36, "HSE06": 4.18}, {"member": "ZrO2", "note": "A film that we count as having left this phase is 0.19 J/m² lower in r²SCAN+rVV10. Its faces have over 11 μC/cm² of uncancelled charge. Any faces with which it leaves its phase are passed over, so its faces needn't be those that it has at other thicknesses.", "r²SCAN+rVV10": 3.3, "one-shot HSE06": 4.46, "HSE06": 4.27}, {"member": "Hf0.5Zr0.5O2", "note": "A film that we count as having left this phase is 0.17 J/m² lower in r²SCAN+rVV10. Its faces have over 11 μC/cm² of uncancelled charge. Any faces with which it leaves its phase are passed over, so its faces needn't be those that it has at other thicknesses.", "r²SCAN+rVV10": 3.46, "one-shot HSE06": 4.57, "HSE06": 4.38}], "agreement": {"margin": 0.05, "all methods": {"on_each_member's_sign": {"agree": 3, "disagree": 0}, "on_each_pair's_order": {"agree": 2, "disagree": 0, "too_close_to_tell": 1}}, "one-shot HSE06 against r²SCAN+rVV10": {"on_each_member's_sign": {"agree": 3, "disagree": 0}, "on_each_pair's_order": {"agree": 2, "disagree": 0, "too_close_to_tell": 1}, "mean_difference": 1.11, "mean_absolute_difference_as_percent_of_the_mean_size": 33.0, "mean_absolute_difference_in_changes_between_members_as_percent_of_their_mean_size": 68.7}, "HSE06 against r²SCAN+rVV10": {"on_each_member's_sign": {"agree": 3, "disagree": 0}, "on_each_pair's_order": {"agree": 2, "disagree": 0, "too_close_to_tell": 1}, "mean_difference": 0.92, "mean_absolute_difference_as_percent_of_the_mean_size": 27.4, "mean_absolute_difference_in_changes_between_members_as_percent_of_their_mean_size": 62.5}}}, {"quantity": "the vacuum's level beside the polarisation's negative face, over that beside its positive one, in eV", "methods_and_checks": ["Single points, in VASP unless another code is named, on r²SCAN+rVV10 structures that the learned potential PET-MAD searched, at 0 K with static nuclei. One-shot HSE06 is HSE06's energy and levels on r²SCAN+rVV10's orbitals, without self-consistency. It hasn't been checked against measurements. A search with twice the effort, from another seed, found a lower form, by over 0.02 J/m², in 0 of 40 bare films that keep their phase. The largest gain was 0.00 J/m², or 0% of their mean surface energy. The records give the forms so found, but a film with no such start may have missed as much."], "members": [{"member": "HfO2", "note": "A film that we count as having left this phase is 0.19 J/m² lower in r²SCAN+rVV10. Its faces have over 11 μC/cm² of uncancelled charge. Any faces with which it leaves its phase are passed over, so its faces needn't be those that it has at other thicknesses.", "r²SCAN+rVV10": 1.14, "r²SCAN": 1.14, "PBEsol": 1.05, "LDA": 1.04}, {"member": "ZrO2", "note": "A film that we count as having left this phase is 0.19 J/m² lower in r²SCAN+rVV10. Its faces have over 11 μC/cm² of uncancelled charge. Any faces with which it leaves its phase are passed over, so its faces needn't be those that it has at other thicknesses.", "r²SCAN+rVV10": 0.98, "r²SCAN": 0.99, "PBEsol": 0.91, "LDA": 0.91}, {"member": "Hf0.5Zr0.5O2", "note": "A film that we count as having left this phase is 0.17 J/m² lower in r²SCAN+rVV10. Its faces have over 11 μC/cm² of uncancelled charge. Any faces with which it leaves its phase are passed over, so its faces needn't be those that it has at other thicknesses.", "r²SCAN+rVV10": 0.95, "r²SCAN": 0.95, "PBEsol": 0.87, "LDA": 0.87}], "agreement": {"margin": 0.05, "all methods": {"on_each_member's_sign": {"agree": 3, "disagree": 0}, "on_each_pair's_order": {"agree": 2, "disagree": 0, "too_close_to_tell": 1}}, "r²SCAN against r²SCAN+rVV10": {"on_each_member's_sign": {"agree": 3, "disagree": 0}, "on_each_pair's_order": {"agree": 2, "disagree": 0, "too_close_to_tell": 1}, "mean_difference": 0.00333, "mean_absolute_difference_as_percent_of_the_mean_size": 0.3, "mean_absolute_difference_in_changes_between_members_as_percent_of_their_mean_size": 5.3}, "PBEsol against r²SCAN+rVV10": {"on_each_member's_sign": {"agree": 3, "disagree": 0}, "on_each_pair's_order": {"agree": 2, "disagree": 0, "too_close_to_tell": 1}, "mean_difference": -0.08, "mean_absolute_difference_as_percent_of_the_mean_size": 7.8, "mean_absolute_difference_in_changes_between_members_as_percent_of_their_mean_size": 10.5}, "LDA against r²SCAN+rVV10": {"on_each_member's_sign": {"agree": 3, "disagree": 0}, "on_each_pair's_order": {"agree": 2, "disagree": 0, "too_close_to_tell": 1}, "mean_difference": -0.0833, "mean_absolute_difference_as_percent_of_the_mean_size": 8.1, "mean_absolute_difference_in_changes_between_members_as_percent_of_their_mean_size": 15.8}}}, {"quantity": "the polar shift in the film's middle, as a percentage of the crystal's", "methods_and_checks": ["Single points, in VASP unless another code is named, on r²SCAN+rVV10 structures that the learned potential PET-MAD searched, at 0 K with static nuclei. One-shot HSE06 is HSE06's energy and levels on r²SCAN+rVV10's orbitals, without self-consistency. It hasn't been checked against measurements. A search with twice the effort, from another seed, found a lower form, by over 0.02 J/m², in 0 of 40 bare films that keep their phase. The largest gain was 0.00 J/m², or 0% of their mean surface energy. The records give the forms so found, but a film with no such start may have missed as much."], "members": [{"member": "HfO2", "note": "A film that we count as having left this phase is 0.19 J/m² lower in r²SCAN+rVV10. Its faces have over 11 μC/cm² of uncancelled charge. Any faces with which it leaves its phase are passed over, so its faces needn't be those that it has at other thicknesses.", "r²SCAN+rVV10": 64.0}, {"member": "ZrO2", "note": "A film that we count as having left this phase is 0.19 J/m² lower in r²SCAN+rVV10. Its faces have over 11 μC/cm² of uncancelled charge. Any faces with which it leaves its phase are passed over, so its faces needn't be those that it has at other thicknesses.", "r²SCAN+rVV10": 60.0}, {"member": "Hf0.5Zr0.5O2", "note": "A film that we count as having left this phase is 0.17 J/m² lower in r²SCAN+rVV10. Its faces have over 11 μC/cm² of uncancelled charge. Any faces with which it leaves its phase are passed over, so its faces needn't be those that it has at other thicknesses.", "r²SCAN+rVV10": 67.0}]}]}